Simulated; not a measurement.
{"formula": "C10H8O4", "space_group": "P-1", "property": "effective masses", "method": {"name": "r²SCAN+rVV10 without spin–orbit coupling or phonons, as the bare bands' conductivity masses, averaged over each edge's carriers at 300 K", "program": "The DFT code and BoltzTraP2 26.3.1"}, "notes": ["A carrier's mass is the harmonic mean over directions.", "The distance to the next band is the least at one k-point, among the states within 0.1 eV of the edge.", "A density-of-states mass gives the effective density of states at 300 K, and can lie under the conductivity mass where a band isn't parabolic.", "Values are capped at 50 mₑ. A heavier mass is only rough, and the interpolation's noise can make it far too light.", "Coordinates of k are in the reciprocal axes of the conventional cell.", "The remaining notes are on the crystal's structure and ground state.", "In a crystal of molecules, the gap in r²SCAN+rVV10 was typically 35 to 45% narrower than by G₀W₀ in our tests."], "caution": "Some of these results are doubtful; see the notes after them.", "values": {"electron_mass_mₑ": 10, "electron_masses_by_direction_mₑ": {"at 6° from a": 5.9, "at 19° from the normal to the ac plane": 11, "at 19° from c": 39}, "electron_density_of_states_mass_mₑ": 8.2, "effective_density_of_conduction_states_at_300_K_per_cm3": 5.8e+20, "conduction_bottom_at": "zone-boundary point k = (0.5, 0, 0.5)", "distance_to_the_next_conduction_band_eV": 0.17, "hole_mass_mₑ": 9.2, "hole_masses_by_direction_mₑ": {"at 3° from c": 3.7, "at 13° from b": 23, "at 4° from the normal to the bc plane": "over 50"}, "hole_density_of_states_mass_mₑ": 9.4, "effective_density_of_valence_states_at_300_K_per_cm3": 7.2e+20, "valence_top_at": "zone-boundary point k = (0.5, 0, 0.5)", "distance_to_the_next_valence_band_eV": 0.0}, "structure": {"cell": {"a": 6.778, "b": 8.011, "c": 9.022, "alpha": 74.84, "beta": 83.45, "gamma": 64.83}, "sites": [["C", "2i", 0.1777, 0.4162, 0.307], ["C", "2i", 0.1811, 0.3478, 0.1792], ["C", "2i", 0.2004, 0.2988, 0.4531], ["C", "2i", 0.2088, 0.1608, 0.1974], ["C", "2i", 0.2268, 0.1106, 0.4727], ["C", "2i", 0.232, 0.0424, 0.3432], ["C", "2i", 0.254, 0.0103, 0.7783], ["C", "2i", 0.2527, 0.9877, 0.623], ["C", "2i", 0.2898, 0.7952, 0.678], ["C", "2i", 0.2923, 0.8032, 0.8409], ["H", "2i", 0.1584, 0.5611, 0.2916], ["H", "2i", 0.1669, 0.4401, 0.0654], ["H", "2i", 0.1993, 0.3507, 0.5527], ["H", "2i", 0.2139, 0.1084, 0.0971], ["H", "2i", 0.2573, 0.8961, 0.3577], ["H", "2i", 0.3709, 0.5293, 0.6892], ["H", "2i", 0.3763, 0.2744, 0.8063], ["H", "2i", 0.4602, 0.6704, 0.124], ["O", "2i", 0.2323, 0.1385, 0.8372], ["O", "2i", 0.3144, 0.6652, 0.6112], ["O", "2i", 0.3143, 0.6926, 0.9653], ["O", "2i", 0.4679, 0.3456, 0.7818]], "relaxed_in": "r²SCAN+rVV10", "starting_structure": "a measured one from the Crystallography Open Database"}, "ground_state": {"method": "r²SCAN+rVV10", "program": "dft", "energy_above_hull_meV_per_atom": 265, "magnetic_order": "none"}, "notes_on_the_results": {"notes": ["Holes, whose edge lies at the zone-boundary point k = (0.5, 0, 0.5): 3.69 mₑ at 3° from c, 22.9 at 13° from b and 82 at 4° from the normal to the bc plane, with a harmonic mean of 9.18. Their density-of-states mass, with all bands and valleys, is 9.40 mₑ. At the edge's own wavevector, the next band lies 0.09 eV lower. Among the states within 0.1 eV of the edge, that vertical distance falls to zero.", "HSE06 puts the valence top at zone-boundary point k = (0, 0, 0.5), so the holes' masses may differ from these.", "The remaining notes are on the crystal's structure and ground state.", "Its volume ends 6% smaller than in the measured structure from which it began. The calculation leaves out thermal and zero-point expansion.", "Another structure of this formula, one from the Materials Project in space group P-1 too, whose strongest bonds, judged by their lengths, form chains, lies 42 meV per atom below the crystal."], "on_the_method": {"known_error": "We have no test on crystals of molecules or on bands as narrow as its electrons' and holes', whose masses depend strongly on the functional, and whose real carriers often hop as small polarons."}}, "run_times": {"this_property": ["r²SCAN+rVV10 single point with band energies, 4 runs (44 atoms, 24 k-points): from 15 s (bands at 61 k-points) to 35 s (bands at 320 k-points) on 16 vCPUs (Intel Xeon), summing to 1.9 min.", "BoltzTraP2, band interpolation and Boltzmann transport (44 atoms, 6 bands, 317 irreducible k-points): 3 s on 4 vCPUs (AMD EPYC).", "Together these used 31 vCPU-minutes."]}}